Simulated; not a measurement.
{"formula": "Bi3AsTe3", "space_group": "P2_1/m", "property": "electric field gradients and quadrupole couplings", "method": {"name": "r²SCAN+rVV10", "program": "dft", "known_error": "In our tests on 74 crystals, 83 quadrupole couplings of various elements lay typically 10% from the measured ones, and within 25% four times in five, though small ones can be far off."}, "notes": ["The gradients are for atoms at rest. Vzz is the tensor's principal value of largest size. A coupling is the size of eQVzz/h, for the isotope's tabulated quadrupole moment Q (Stone, IAEA, INDC(NDS)-0833, 2021, and for Bi arXiv:2503.19488). A site's number counts its element's sites in the structure's order. The gradients are calculated with harder PAW data than usual, which can change the gradients at elements other than Bi by about a tenth.", "Spin–orbit coupling is left out, which can move the gradients at and beside Bi and Te. In our tests it moved some heavy elements' by next to nothing, and Bi's in Bi₂Se₃ by over half.", "The remaining notes are on the crystal's structure and ground state.", "Without spin–orbit coupling, the gap in r²SCAN+rVV10 of a compound of Pb, Bi or Po can be far wider than the real one, as it is in PbTe and Bi₂Te₃.", "With spin–orbit coupling a gap in r²SCAN+rVV10 is usually too narrow, so it needn't be nearer the real one than the gap without."], "caution": "The crystal's structure or ground state is in some doubt; see the notes after the results.", "values": {"sites": {"Bi1": {"Vzz_1e21_V_per_m2": 9.01, "asymmetry": 0.19, "Vzz_axis": "towards a neighbouring Te", "isotope": "209Bi", "quadrupole_coupling_size_MHz": 91.9, "highest_NQR_line_MHz": 15.3}, "Bi2": {"Vzz_1e21_V_per_m2": 7.54, "asymmetry": 0.56, "Vzz_axis": "along its bonds to As and Te", "isotope": "209Bi", "quadrupole_coupling_size_MHz": 77.0, "highest_NQR_line_MHz": 12.5}, "Bi3": {"Vzz_1e21_V_per_m2": -17.3, "asymmetry": 0.18, "Vzz_axis": "towards a neighbouring Te", "isotope": "209Bi", "quadrupole_coupling_size_MHz": 176, "highest_NQR_line_MHz": 29.3}, "As": {"Vzz_1e21_V_per_m2": 3.55, "asymmetry": 0.79, "isotope": "75As", "quadrupole_coupling_size_MHz": 26.7, "highest_NQR_line_MHz": 14.7}, "Te1": {"Vzz_1e21_V_per_m2": 29.4, "asymmetry": 0.2}, "Te2": {"Vzz_1e21_V_per_m2": 9.39, "asymmetry": 0.19}, "Te3": {"Vzz_1e21_V_per_m2": -38.3, "asymmetry": 0.04}}}, "structure": {"cell": {"a": 8.811, "b": 4.335, "c": 12.25, "beta": 90.6}, "sites": [["Bi", "2e", 0.0887, 0.25, 0.372], ["Bi", "2e", 0.1245, 0.25, 0.8703], ["Bi", "2e", 0.6139, 0.25, 0.3596], ["As", "2e", 0.1251, 0.25, 0.6265], ["Te", "2e", 0.1377, 0.25, 0.1291], ["Te", "2e", 0.6235, 0.25, 0.1186], ["Te", "2e", 0.6249, 0.25, 0.6332]], "relaxed_in": "r²SCAN+rVV10", "starting_structure": "a calculated one from the Alexandria database"}, "ground_state": {"method": "r²SCAN+rVV10", "program": "dft", "energy_above_hull_meV_per_atom": 73, "magnetic_order": "none"}, "notes_on_the_results": {"notes": ["By Löwdin's projections, Bi1's p orbital along the axis of Vzz holds 0.86 electrons, and the two across it 0.89 each on average; Bi2's p orbital along the axis of Vzz holds 0.84 electrons, and the two across it 0.88 each on average; Bi3's p orbital along the axis of Vzz holds 0.91 electrons, and the two across it 0.85 each on average. These counts move charge from anions to cations, so they compare only between sites with like neighbours, and to about 0.03 electron. In our tests an imbalance of under 0.2 electron followed the gradient poorly.", "The remaining notes are on the crystal's structure and ground state.", "The crystal's strongest bonds, judged by their lengths, formed layers before its relaxation, and now form a three-dimensional network."]}, "run_times": {"this_property": ["r²SCAN+rVV10 single point with electric field gradients (14 atoms, 84 k-points, 800 eV cutoff): 21 s on 16 vCPUs (AMD EPYC).", "r²SCAN+rVV10 single point (14 atoms, 84 k-points): 18 s on 16 vCPUs (AMD EPYC).", "Together these used 10 vCPU-minutes."]}}